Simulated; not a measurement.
{"step": "Al(CH3)2Cl2* + TiCl3* → Ti(CH3)Cl3* + Al(CH3)Cl2*", "face": "γ-TiAl(110)", "about": "Part of a network of reactions for the thermal atomic layer deposition of TiAl on itself. The slab was cut from the crystal at rev-vdW-DF2's lattice (a = 2.808, c = 4.064 Å), and is 8.4 Å thick, with its lowest 57% of atoms held and Al outermost. Its indices are those of the usual four-atom cell, whose a is √2 times that one. In rev-vdW-DF2 it had the lowest surface energy, by only 1 to 3%, of 8 endings of 5 low-index faces that aren't polar, each in its smallest cell, at chemical potentials midway between those of the film's equilibria with its two neighbouring solids. In rev-vdW-DF2's tests of this slab with Cl, CO and an adatom, a finer k-mesh than the energies' moved an energy of adsorption by up to 0.02 eV (1.3%), a wider cell (where the site was the same) by 0.02 eV (1.4%), and more held layers by 0.09 eV (6.0%), where the percentages are of those energies' mean size. The film is taken to be this form of the crystal, though it may grow in another, or be amorphous. The clean slab has no moment in rev-vdW-DF2, but r²SCAN+rVV10 has a magnetic state that is 5 meV an atom lower, which isn't used.", "method": "Plane-wave PAW DFT in our DFT code. rev-vdW-DF2 made the structures and vibrations, from starts that learned potentials proposed, and r²SCAN+rVV10, optB88-vdW and RPBE are single points on those structures. optB88-vdW is close kin to rev-vdW-DF2, so their agreement shows little, and RPBE has no dispersion, so it binds large fragments too weakly. A star marks what is adsorbed. Each fragment is alone in its cell on a clean face, where a film that grows is crowded and rough. Energies are electronic, with no zero-point energy unless they say so. The slab is Al48Ti36, with its lowest 48 atoms held, in a cell of 1.37 nm² by 27.5 Å, with a dipole correction. Its k-mesh is 2×2 shifted for structures and 3×3 for energies, which are extrapolated from a Gaussian smearing of 0.2 eV. Each energy had a search for lower electronic states. rev-vdW-DF2's also tested for a magnet, and the other methods have spin only where it found one. Wavenumbers are with the slab held still, so by the reduced mass the stretch of a bond to one of its atoms is too low, by up to about half where that atom is much the lighter. Reactants and products are each at their lowest found, and apart, from runs that aren't among those timed here. For a metal complex that any cycle doses, a whole silane, H2, O2, O3 and N2O, that is only among the forms in which it lands from the gas. Atoms count as bonded within 1.22 times the sum of their covalent radii plus 0.1 Å, and hollows of different stacking aren't told apart.", "search": "The learned potential PET-MAD began 18 scans and 40 guesses with the bonds half made, and refined the lowest, which it also tried at 24 other places. Another learned potential climbed from 32 copies of the lowest tops. DFT tried 3 of the lowest paths, and a lower one may exist. Moves between sites and conformers are taken to be faster than the step. One calculator jumped between all these structures, which is the likely cause of any warning on its trajectory's energy.", "known_errors": ["Against 15 barriers of small molecules on Ru, Rh, Ir and NiAl, derived from measurements (three are those of functionals that match molecular beams, one of them RPBE), the mean absolute error was 0.41 eV (46% of the mean size) in rev-vdW-DF2, 0.50 (55%) in r²SCAN+rVV10, 0.35 (39%) in optB88-vdW and 0.16 (18%) in RPBE. On average rev-vdW-DF2 put the 7 from the gas 0.56 eV (77%) too low, the 5 splittings on the surface 0.29 eV (31%) too low and the 3 recombinations 0.28 eV (22%) too high. In rev-vdW-DF2, 29 differences between them of over 0.2 eV (0.87 on average) were 58% off, and 86% had the right sign. So rev-vdW-DF2 missed our pass mark (0.2 eV and 25%, with differences under 50% off and 85% right in sign). RPBE met it. Trends between faces are barely tested. No measured case had a halogen, a precursor or a large ligand, or was on Mo or a silicide.", "In all 26 whole reactions that were checked against tabulated enthalpies (of metal halides, carbonyls and RuO₄), all four methods put the way from the gaseous precursor to the film too far uphill, by a mean 1.6 to 1.9 eV a molecule (47% to 57% of the mean size). Their spread doesn't show this error, and how it's shared among the steps is unknown.", "A random 162 steps were searched again on PET-MAD alone, about three times as hard and from another seed. In rev-vdW-DF2 its top was over 0.1 eV lower (about 14% of a typical barrier) in 24, and that much higher in 11. Only 10 of the lower ones were converged saddles that lead to the products, and those were at most 0.5 eV lower.", "As a test of the program alone, VASP made r²SCAN+rVV10 single points on the same structures for 1099 steps of smaller fragments without spin. Its barriers differed from our DFT code's by a mean 0.004 eV (0.6% of their mean size), and by at most 0.03."], "outcome": "The top is a saddle that was converged on DFT's forces, with a negative curvature along its mode. DFT relaxations from its two sides gave the structures before and after it. Those could stop at 0.05 eV/Å, so either may be a shelf and no true minimum. It's the highest point of a path of several stages, not all of which DFT followed. The saddle's mode hardly changes the reacting Al–C or C–Ti distance, so it's mainly another motion, such as a turn, a slide or an approach to the slab.", "top_above_the_reactants_eV": {"rev-vdW-DF2": 0.69, "r²SCAN+rVV10": 0.66, "optB88-vdW": 0.69, "RPBE": 1.07, "range": "0.41 eV, 53% of their mean size (0.03 eV without RPBE)"}, "reaction_energy_eV": {"rev-vdW-DF2": -0.64, "r²SCAN+rVV10": -0.81, "optB88-vdW": -0.52, "RPBE": -0.25, "range": "0.56 eV, 101% of their mean size (0.29 eV without RPBE)", "signs": "agree"}, "rates": {"about": "By transition-state theory, at kT/h over the highest in free energy of the top and the two sides, with no tunnelling, diffusion or count of equivalent paths. Where two fragments meet, a constant is per site, and is to be multiplied by both coverages. The adsorbate's atoms vibrate harmonically on a rigid slab, with imaginary modes and those under 50 cm⁻¹ raised to that, which understates the entropy of what is loosely bound.", "°C": [200, 300, 400], "forward": {"rev-vdW-DF2_zero_point_change_to_the_top_eV": 0.02, "rev-vdW-DF2_prefactor_over_the_top_at_300_°C_per_s": "1.6e+11", "log10_rate_constant_per_s": {"rev-vdW-DF2": [3.8, 5.1, 5.9], "r²SCAN+rVV10": [4.1, 5.3, 6.1], "optB88-vdW": [3.7, 5.0, 5.9], "RPBE": [-0.3, 1.7, 3.1], "range": [4.4, 3.6, 3.0], "range_without_RPBE": [0.4, 0.3, 0.2]}}, "backward": {"rev-vdW-DF2_zero_point_change_to_the_top_eV": 0.01, "rev-vdW-DF2_prefactor_over_the_top_at_300_°C_per_s": "9.2e+12", "log10_rate_constant_per_s": {"rev-vdW-DF2": [-1.3, 1.2, 2.9], "r²SCAN+rVV10": [-2.9, -0.1, 1.8], "optB88-vdW": [-0.1, 2.2, 3.8], "RPBE": [-1.2, 1.3, 3.0], "range": [2.8, 2.3, 2.0], "range_without_RPBE": [2.8, 2.3, 2.0]}}}, "in_rev-vdW-DF2": {"apart": {"Al(CH3)2Cl2*": "Cl to 1 Al (×2)", "TiCl3*": "Ti to 4 Al and 1 Ti; Cl to 1 Al (×3)", "Al(CH3)Cl2*": "Al to 4 Al and 1 Ti; Cl to 1 Al (×2)", "Ti(CH3)Cl3*": "Ti to 4 Al and 1 Ti; C to 1 Al; Cl to 1 Al (×3)"}, "along_the_path": {"before": {"eV_against_the_top_on_the_structures_mesh": -0.33, "parting_Al1–C6_Å": 2.0, "forming_C6–Ti12_Å": 2.83, "bonded": "Cl to 1 Al (×5); Ti to 4 Al and 1 Ti"}, "top": {"eV_against_the_top_on_the_structures_mesh": 0.0, "parting_Al1–C6_Å": 2.05, "forming_C6–Ti12_Å": 2.48, "bonded": "Ti to 4 Al and 1 Ti; Cl to 1 Al (×3)"}, "after": {"eV_against_the_top_on_the_structures_mesh": -0.46, "parting_Al1–C6_Å": 2.0, "forming_C6–Ti12_Å": 2.57, "bonded": "Cl to 1 Al (×5); Ti to 4 Al and 1 Ti"}}, "at_the_top": {"bonds_to_the_slab_Å": {"Ti12–Ti(s)": [2.8], "Ti12–Al(s)": [2.95, 2.95, 2.98, 3.06], "Cl13–Al(s)": [2.36], "Cl14–Al(s)": [2.32], "Cl15–Al(s)": [2.34]}, "own_bonds_Å": {"Al1–C2": 1.95, "Al1–C6": 2.05, "Al1–Cl10": 2.22, "Al1–Cl11": 2.21, "C6–Ti12": 2.48, "Ti12–Cl13": 2.42, "Ti12–Cl14": 2.48, "Ti12–Cl15": 2.45}, "bader_charge_e": -1.83, "bader_charges_e": {"Al1": 2.32, "C2": -0.71, "C6": -0.74, "Cl10": -0.84, "Cl11": -0.85, "Ti12": 1.23, "Cl13": -0.74, "Cl14": -0.77, "Cl15": -0.77}, "work_function_eV": {"clean": 4.29, "with_it": 4.91}, "d_band_centre_of_the_bonded_atoms_when_clean_eV": 1.13, "largest_move_of_a_slab_atom_Å": 0.18, "wavenumbers_cm-1": "55i 38 42 45 51 63 79 93 104 105 132 141 144 149 163 167 184 190 202 229 256 264 291 292 308 371 389 513 645 653 659 748 767 849 1187 1322 1367 1404 1405 2856 2937 3007 3012 3013 3066", "structure_Å": "Al1 0.00 0.00 3.74; C2 0.00 -0.15 5.68; H3 -0.65 0.61 6.15; H4 -0.36 -1.13 6.01; H5 1.01 -0.02 6.09; C6 0.58 1.81 2.96; H7 1.20 2.31 3.71; H8 1.11 1.38 2.09; H9 -0.36 2.32 2.74; Cl10 1.28 -1.48 2.68; Cl11 -1.93 -0.37 2.72; Ti12 1.86 3.48 1.65; Cl13 3.39 5.19 2.40; Cl14 3.67 1.97 2.42; Cl15 0.09 4.99 2.44; Ti(s) 1.87 3.48 -1.15; Al(s) 3.93 2.05 0.12; Al(s) -0.29 2.10 -0.04; Al(s) 3.92 4.91 0.12; Al(s) -0.30 4.87 0.13"}}, "doubts": ["Some of these results are doubtful; see the notes after them."], "notes_on_the_results": {"doubts": ["TiCl3* has a moment, but r²SCAN+rVV10 would make the whole slab a magnet. So that method ran without spin, and its energy includes rev-vdW-DF2's change with spin, of -0.01 eV.", "TiCl3* has a moment in RPBE that differs from rev-vdW-DF2's by over 2 μB, so that energy may include the slab's own magnetism."]}, "run_times": ["a search for a fragment's poses with the learned potential PET-MAD (95 atoms): 627 s on 16 vCPUs (AMD EPYC).", "a search for a step's saddles with the learned potential PET-MAD (99 atoms): 2,798 s on 16 vCPUs (AMD EPYC).", "rev-vdW-DF2 search for a saddle and its ends in our DFT code, with the learned potential PET-MAD choosing the steps (99 atoms): 4,259 s on 16 vCPUs (AMD EPYC).", "rev-vdW-DF2 relaxation of a slab in our DFT code (84 atoms): 24 s on 16 vCPUs (AMD EPYC).", "rev-vdW-DF2 single point on a slab in our DFT code, with a search for lower electronic states, 3 runs (84 to 99 atoms): 22 to 391 s each on 16 vCPUs (AMD EPYC).", "r²SCAN+rVV10 single point on a slab in our DFT code, with a search for lower electronic states, 2 runs (84 to 99 atoms): 122 to 220 s each on 16 vCPUs (AMD EPYC).", "optB88-vdW single point on a slab in our DFT code, with a search for lower electronic states, 2 runs (84 to 99 atoms): 37 to 83 s each on 16 vCPUs (AMD EPYC).", "RPBE single point on a slab in our DFT code, with a search for lower electronic states, 2 runs (84 to 99 atoms): 27 to 48 s each on 16 vCPUs (AMD EPYC).", "searches for saddles and their ends with a learned potential, and not DFT (99 atoms): 40 s on one shared H100.", "rev-vdW-DF2 force constants of an adsorbate by finite differences in our DFT code, 3 runs (99 atoms): 390 to 519 s each on 16 vCPUs (AMD EPYC)."]}